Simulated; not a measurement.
{"series": "Exchange of hydroxide, oxide or water for Cl⁻, and a proton, to give Hf(IV) with n × chloride, at a net charge of +2", "what_changes": "the number of ligands, n", "about": "These values are gathered from the members' own records, and the series may have further members that aren't given here. A pair of members is compared in the methods that have both. The methods disagree on it if two put it in opposite orders, each by more than any stated margin, and it's otherwise too close to tell if one is within that margin. Signs are counted likewise. A percentage is null where the mean size is within the margin. Agreement between methods doesn't show that they're right.", "quantities": [{"quantity": "log₁₀ K of exchange, with 12 outer waters", "methods_and_checks": ["Single points in def2-TZVPD and SMD water, with any CCSD(T) in a local approximation (DLPNO) and near its basis limit, on B3LYP-D4's structures and vibrations of the lowest forms that a learned potential proposed, at 25 °C. Any CCSD(T) has ωB97M-V's outer waters. All methods share their arrangements, which scatter by about 6 kJ/mol a solute, so small differences between members may be chance. We found too few measured constants of this sort to check it. As a rough guide, this is the check of our binding constants. Against 553 binding constants that were measured, or follow from measured constants, ωB97M-V's values with 12 outer waters were 2.5 powers of ten off on average (50% of their mean size), with a mean error of +1.8."], "members": [{"member": "n = 1", "note": "[Hf(OH)₂(H₂O)₆]²⁺ + Cl⁻ + H⁺ ⇌ [HfCl(OH)(H₂O)₆]²⁺ + H₂O.", "ωB97M-V": -0.8, "PBE0-D3(BJ)": -2.2, "r²SCAN-D4": -3.1, "CCSD(T)": 0.4}, {"member": "n = 2", "note": "[HfCl(OH)(H₂O)₆]²⁺ + Cl⁻ + H⁺ ⇌ [HfCl₂(H₂O)₅]²⁺ + 2 H₂O.", "ωB97M-V": -1.1, "PBE0-D3(BJ)": 1.0, "r²SCAN-D4": -1.7, "CCSD(T)": 1.3}], "agreement": {"margin": 0.5, "all methods": {"on_each_member's_sign": {"agree": 0, "disagree": 1, "too_close_to_tell": 1}, "on_each_pair's_order": {"agree": 0, "disagree": 0, "too_close_to_tell": 1}}, "PBE0-D3(BJ) against ωB97M-V": {"on_each_member's_sign": {"agree": 1, "disagree": 1}, "on_each_pair's_order": {"agree": 0, "disagree": 0, "too_close_to_tell": 1}, "mean_difference": 0.35, "mean_absolute_difference_as_percent_of_the_mean_size": 184.2, "mean_absolute_difference_in_changes_between_members_as_percent_of_their_mean_size": null}, "r²SCAN-D4 against ωB97M-V": {"on_each_member's_sign": {"agree": 2, "disagree": 0}, "on_each_pair's_order": {"agree": 0, "disagree": 0, "too_close_to_tell": 1}, "mean_difference": -1.45, "mean_absolute_difference_as_percent_of_the_mean_size": 152.6, "mean_absolute_difference_in_changes_between_members_as_percent_of_their_mean_size": null}, "CCSD(T) against ωB97M-V": {"on_each_member's_sign": {"agree": 0, "disagree": 1, "too_close_to_tell": 1}, "on_each_pair's_order": {"agree": 0, "disagree": 0, "too_close_to_tell": 1}, "mean_difference": 1.8, "mean_absolute_difference_as_percent_of_the_mean_size": 189.5, "mean_absolute_difference_in_changes_between_members_as_percent_of_their_mean_size": null}}}, {"quantity": "log₁₀ K of exchange, with no outer waters", "methods_and_checks": ["Single points in def2-TZVPD and SMD water, with any CCSD(T) in a local approximation (DLPNO) and near its basis limit, on B3LYP-D4's structures and vibrations of the lowest forms that a learned potential proposed, at 25 °C. Each species' form was chosen by ωB97M-V, allowing for outer waters, and so needn't be its lowest without them, or in another method. We found too few measured constants of this sort to check it. As a rough guide, this is the check of our binding constants. Against 553 binding constants that were measured, or follow from measured constants, ωB97M-V's values with no outer waters were 9.3 powers of ten off on average (185% of their mean size), with a mean error of +9.3."], "members": [{"member": "n = 1", "note": "[Hf(OH)₂(H₂O)₆]²⁺ + Cl⁻ + H⁺ ⇌ [HfCl(OH)(H₂O)₆]²⁺ + H₂O.", "ωB97M-V": 5.0, "PBE0-D3(BJ)": 8.2, "r²SCAN-D4": 6.6, "LC-ωPBE-D3(BJ)": 8.6, "CCSD(T)": 7.9}, {"member": "n = 2", "note": "[HfCl(OH)(H₂O)₆]²⁺ + Cl⁻ + H⁺ ⇌ [HfCl₂(H₂O)₅]²⁺ + 2 H₂O.", "ωB97M-V": -0.1, "PBE0-D3(BJ)": 4.4, "r²SCAN-D4": 1.7, "LC-ωPBE-D3(BJ)": 4.6, "CCSD(T)": 4.0}], "agreement": {"margin": 0.5, "all methods": {"on_each_member's_sign": {"agree": 1, "disagree": 0, "too_close_to_tell": 1}, "on_each_pair's_order": {"agree": 1, "disagree": 0}}, "PBE0-D3(BJ) against ωB97M-V": {"on_each_member's_sign": {"agree": 1, "disagree": 0, "too_close_to_tell": 1}, "on_each_pair's_order": {"agree": 1, "disagree": 0}, "mean_difference": 3.85, "mean_absolute_difference_as_percent_of_the_mean_size": 151.0, "mean_absolute_difference_in_changes_between_members_as_percent_of_their_mean_size": 25.5}, "r²SCAN-D4 against ωB97M-V": {"on_each_member's_sign": {"agree": 1, "disagree": 0, "too_close_to_tell": 1}, "on_each_pair's_order": {"agree": 1, "disagree": 0}, "mean_difference": 1.7, "mean_absolute_difference_as_percent_of_the_mean_size": 66.7, "mean_absolute_difference_in_changes_between_members_as_percent_of_their_mean_size": 3.9}, "LC-ωPBE-D3(BJ) against ωB97M-V": {"on_each_member's_sign": {"agree": 1, "disagree": 0, "too_close_to_tell": 1}, "on_each_pair's_order": {"agree": 1, "disagree": 0}, "mean_difference": 4.15, "mean_absolute_difference_as_percent_of_the_mean_size": 162.7, "mean_absolute_difference_in_changes_between_members_as_percent_of_their_mean_size": 21.6}, "CCSD(T) against ωB97M-V": {"on_each_member's_sign": {"agree": 1, "disagree": 0, "too_close_to_tell": 1}, "on_each_pair's_order": {"agree": 1, "disagree": 0}, "mean_difference": 3.5, "mean_absolute_difference_as_percent_of_the_mean_size": 137.3, "mean_absolute_difference_in_changes_between_members_as_percent_of_their_mean_size": 23.5}}}, {"quantity": "the product's shortest bond from the centre to that ligand, in Å", "methods_and_checks": ["B3LYP-D4 in C-PCM water, with no outer waters. Each species' form was chosen by ωB97M-V, allowing for outer waters, and so needn't be its lowest without them, or in another method."], "members": [{"member": "n = 1", "note": "In [HfCl(OH)(H₂O)₆]²⁺.", "B3LYP-D4": 2.512}, {"member": "n = 2", "note": "In [HfCl₂(H₂O)₅]²⁺.", "B3LYP-D4": 2.417}]}]}